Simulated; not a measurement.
{"formula": "Cs2Cu2ThSe4", "space_group": "C2/m", "property": "Bader charges", "method": {"name": "r²SCAN+rVV10, with Bader's analysis of the density", "program": "our DFT code", "known_error": "In our tests on over 100 crystals, our DFT code's and VASP's mean charges of an element differed by 0.01 e in the median, and by about 0.3 e at most, in perchlorates, where our DFT code's match a calculation with all the electrons."}, "notes": ["Sites are numbered by element in the order of the structure's list, and are given only where an element's atoms differ by 0.05 e or more.", "A Bader charge is not an oxidation state: in a salt it's usually smaller, and in an alloy it also counts how the atoms share the space.", "Our own script averages the atoms' charges, and gives any maximum of the density on a bond between two like atoms of a non-metal or metalloid to those atoms.", "The values leave out spin–orbit coupling.", "The remaining notes are on the crystal's structure and ground state.", "r²SCAN+rVV10 puts Cu's and Ag's filled d levels too high, so such a compound's gap is typically 0.6 to 1.1 eV too narrow, and can close."], "structure": {"cell": {"a": 15.228, "b": 4.202, "c": 8.364, "beta": 108.24}, "sites": [["Cs", "4i", 0.1411, 0, 0.5622], ["Cu", "4i", 0.3236, 0, 0.0156], ["Th", "2a", 0, 0, 0], ["Se", "4i", 0.1985, 0, 0.1548], ["Se", "4i", 0.4779, 0, 0.2285]], "relaxed_in": "r²SCAN+rVV10", "starting_structure": "a calculated one from the Alexandria database"}, "values": {"mean_charges_e": {"Cs": 0.77, "Cu": 0.35, "Th": 2.19, "Se": -1.11}, "charges_of_unlike_sites_e": {"Se1": -1.05, "Se2": -1.17}, "mean_basin_volumes_Å3": {"Cs": 36.3, "Cu": 14.8, "Th": 21.5, "Se": 32.6}}, "ground_state": {"method": "r²SCAN+rVV10", "program": "our DFT code", "energy_above_hull_meV_per_atom": 0, "magnetic_order": "none"}, "run_times": {"this_property": ["Our DFT code, r²SCAN+rVV10 single point with Bader charges (9 atoms, 160 k-points): 32 s on 4 vCPUs (Intel Xeon)."]}}